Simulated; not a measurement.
{"material": "amorphous SiO₂/largely crystalline HfO₂ with an oxide layer of 75% Po and 25% In", "family": "dipole layers between amorphous silica and largely crystalline hafnia", "design": {"dopant": "Po", "codopant": "In", "share": 25}, "added_cations_1e14_per_cm2": {"In": 1.81, "Po": 5.44}, "method": "Learned potentials made this structure. NEP89 quenched the two films, and PET-MAD relaxed them, and then, with every mass set to 25 u, melted the middle of the stack at 5000 K, held it at 3200 K for 4.5 ps, cooled it to 1400 K in 9 ps and then to 100 K, and relaxed it. r²SCAN at 500 eV (PAW, Γ point, dipole correction) then relaxed it for up to 12 steps, towards 0.12 eV/Å. Atoms tagged 0 stayed where the potentials put them, and those tagged 2 moved as one body. The undoped stacks' and crystalline oxides' values were calculated beforehand in the DFT code, with the same PAW files. A threshold shift is the vacuum step of a blank, which is the same stack with a layer of HfO₂, less this stack's.", "check_against_measurements": "This method missed its check: for six elements, differences between mean shifts were 0.32 V off, where 0.25 was allowed and predicting no change gives 0.44. That supports a large change's direction, and not its size. The other quantities are unchecked. No measured shift was compared for In. No measured shift was compared for Po.", "limits": "There is no silicon channel, gate metal or fixed charge, and the layer was put at the interface by hand. The potentials have no explicit long-range electrostatics. PET-MAD's energies favour large dipoles more than r²SCAN's do, so it probably exaggerates differences between layers. The slab's free faces can set its gap. The melt's height is fixed by an assumed volume for each oxide, which the added thickness mostly repeats.", "note": "This is one small glass. Its step scatters from glass to glass by 0.6 to 1.2 V, depending on the layer, so only the mean of many is a prediction. A state's shares are as the DFT code divides it among the atoms, and another division would give other shares.", "zero_of_the_shifts": "The blank only adds HfO₂ to HfO₂, which should shift nothing, yet its vacuum step lies 0.26 ± 0.05 V from that of the stack with no layer, for an unknown cause. So the zero of these shifts is unsure by about that much, and those from the blank were mostly more negative than the measured ones.", "threshold_shift_of_all_cells_V": {"mean": -0.716, "standard_error": 0.068, "cells": 125, "mean_from_the_stack_with_no_layer": -0.455}, "r2SCAN": {"vacuum_step_hafnia_less_silica_eV": -0.504, "slab_gap_eV": 2.823, "highest_filled_state_shares": {"Si": 0.0, "O": 0.94, "Hf": 0.06, "Po": 0.0, "In": 0.0}, "lowest_empty_state_shares": {"Si": 0.02, "O": 0.46, "Hf": 0.01, "Po": 0.5, "In": 0.0}, "threshold_shift_V": -1.578, "largest_force_left_eV_per_angstrom": 0.067, "dopants": {"In": {"effective_coordination_number": 5.24, "oxygen_bond_angstrom": 2.158, "share_of_its_oxygens_on_Si": 0.18, "share_of_its_oxygens_on_Hf": 0.91}, "Po": {"effective_coordination_number": 3.74, "oxygen_bond_angstrom": 2.071, "share_of_its_oxygens_on_Si": 0.67, "share_of_its_oxygens_on_Hf": 0.33}}, "Si_O_Si_bridges": 38, "oxygens_on_one_Si": 21, "O_O_bonds": 0}, "structure_from_the_learned_potentials": {"cell_angstrom": [10.5, 10.5, 30.0], "elements": "Si Si Si O O Si O Si O O O O O Si O Si O Si O O O Si O O Si O O O O O Si Si Si O Si Si O Si O O O O Si O Si O O O O O Si Si O O O Si Si O O O Si O O Si O O O O O O O O Hf O O O Hf O O O O O O O O O O O Hf Hf O O O O Hf O Hf Hf Hf Hf Hf O O O O Hf O Hf O Hf Hf O O O O Hf O O Hf O Hf Hf Hf O O Hf Hf O Hf Hf O O O O Hf O O O O O O O O O O O Po Po O O O In O O O Po Po O Po Po O O O O In O O", "tags": "10000010011110101010001000001111110011000001101000111111111011110110100012221221221222211111122111212121121212221121112221122111221221211122122111111111111111111111111", "positions_angstrom": [[4.414, 6.47, 12.092], [4.351, 6.326, 9.052], [2.448, 8.462, 8.203], [2.838, 4.144, 6.363], [7.627, 9.33, 5.505], [5.653, 1.527, 7.952], [5.198, 0.729, 9.245], [7.677, 0.293, 6.2], [6.146, 0.677, 6.633], [0.367, 5.842, 18.587], [7.186, 9.014, 10.96], [3.844, 6.511, 10.574], [5.553, 7.624, 12.362], [7.079, 5.138, 6.305], [8.77, 2.338, 12.327], [1.261, 4.443, 6.613], [1.731, 3.507, 10.611], [0.442, 7.311, 6.554], [4.48, 9.543, 11.018], [1.574, 8.473, 6.82], [0.241, 3.421, 5.812], [9.214, 2.897, 6.128], [8.545, 7.413, 12.62], [8.537, 1.519, 5.469], [8.112, 7.9, 6.135], [5.745, 7.101, 8.894], [7.882, 7.853, 7.756], [10.353, 6.924, 8.004], [9.628, 3.847, 10.123], [9.149, 6.198, 14.937], [0.261, 7.333, 9.538], [9.454, 1.132, 11.453], [8.333, 7.891, 11.106], [0.656, 5.965, 10.289], [7.291, 6.694, 8.745], [4.309, 4.074, 7.042], [6.1, 0.112, 18.331], [5.813, 9.13, 11.84], [3.362, 9.729, 8.551], [4.557, 2.524, 7.354], [8.149, 4.062, 5.744], [8.451, 0.153, 7.617], [8.473, 1.536, 8.486], [9.315, 10.372, 12.475], [3.912, 0.028, 9.859], [7.405, 5.312, 7.897], [1.488, 8.369, 9.495], [3.285, 7.091, 8.117], [7.002, 2.208, 8.556], [9.685, 7.836, 5.701], [2.157, 4.106, 16.28], [9.66, 6.512, 13.425], [7.89, 6.536, 10.238], [5.065, 5.0, 12.221], [3.133, 3.309, 15.14], [7.366, 9.616, 17.857], [1.878, 2.044, 11.321], [8.767, 1.046, 9.999], [0.511, 1.236, 11.11], [4.376, 4.826, 8.476], [5.39, 0.752, 14.046], [6.114, 0.837, 15.462], [2.174, 2.159, 12.895], [0.62, 4.399, 9.816], [0.984, 4.418, 8.232], [2.961, 1.142, 10.508], [3.868, 0.201, 14.155], [9.368, 2.627, 7.726], [8.84, 5.082, 17.227], [7.318, 6.586, 5.571], [1.026, 5.926, 5.975], [5.529, 4.662, 6.116], [0.721, 9.901, 20.276], [3.875, 6.322, 22.709], [6.362, 1.076, 24.468], [3.875, 9.822, 22.71], [6.694, 2.64, 20.321], [6.405, 6.323, 22.511], [1.158, 6.318, 22.532], [7.211, 4.323, 13.625], [6.362, 4.574, 24.465], [3.563, 1.069, 24.528], [8.633, 2.353, 15.987], [8.802, 8.07, 24.531], [1.117, 4.569, 24.488], [6.362, 8.079, 24.461], [9.132, 2.816, 22.716], [8.309, 0.171, 17.064], [6.54, 9.986, 20.458], [6.642, 6.24, 20.396], [10.454, 8.108, 20.967], [0.153, 4.59, 20.839], [8.343, 6.422, 19.559], [6.404, 9.83, 22.507], [2.414, 6.32, 24.111], [5.555, 6.081, 18.554], [1.121, 6.549, 20.282], [10.013, 1.64, 17.361], [10.25, 1.067, 23.011], [1.871, 9.181, 17.401], [7.655, 9.821, 24.096], [5.723, 8.061, 20.818], [1.159, 9.821, 22.53], [7.763, 4.301, 20.626], [2.913, 0.487, 17.13], [2.414, 2.818, 24.111], [3.917, 8.435, 17.785], [10.247, 4.567, 23.014], [2.26, 0.706, 20.248], [7.655, 6.32, 24.098], [2.414, 9.82, 24.112], [9.131, 9.818, 22.714], [0.407, 0.062, 18.319], [5.399, 2.7, 18.569], [6.407, 2.819, 22.508], [1.163, 2.593, 20.436], [0.087, 0.548, 15.458], [7.696, 1.038, 20.767], [7.655, 2.817, 24.097], [3.562, 8.07, 24.528], [4.993, 4.572, 22.992], [6.784, 1.959, 17.061], [9.172, 4.572, 19.195], [1.159, 2.814, 22.529], [3.878, 2.821, 22.712], [10.35, 6.376, 16.713], [4.032, 4.59, 19.136], [1.16, 2.796, 16.511], [4.992, 8.074, 22.99], [4.994, 1.072, 22.991], [5.28, 4.546, 20.786], [1.118, 8.071, 24.488], [8.801, 4.567, 24.529], [2.926, 5.888, 20.044], [10.248, 8.07, 23.013], [8.036, 2.679, 18.548], [10.356, 1.117, 20.942], [6.271, 3.662, 16.036], [1.118, 1.071, 24.488], [8.804, 1.066, 24.53], [1.783, 8.412, 19.268], [9.132, 6.319, 22.719], [3.561, 4.571, 24.526], [0.148, 8.25, 16.979], [9.699, 8.251, 10.357], [7.944, 9.143, 19.264], [5.207, 4.101, 14.167], [9.049, 10.104, 14.553], [0.043, 2.938, 18.82], [10.228, 8.517, 14.273], [9.549, 5.017, 12.677], [3.85, 1.169, 18.941], [3.324, 6.764, 13.249], [5.334, 2.248, 13.341], [2.877, 3.049, 19.532], [2.289, 1.399, 14.898], [5.12, 7.221, 16.9], [2.421, 8.331, 15.516], [1.89, 8.285, 13.601], [8.129, 4.124, 11.588], [3.286, 4.726, 17.253], [0.759, 6.646, 13.171], [6.85, 8.368, 16.916], [6.135, 10.203, 13.023], [8.284, 4.275, 15.404], [5.111, 1.022, 20.751], [1.253, 5.334, 15.789]]}, "structure_after_r2SCAN": {"cell_angstrom": [10.5, 10.5, 30.0], "elements": "Si Si Si O O Si O Si O O O O O Si O Si O Si O O O Si O O Si O O O O O Si Si Si O Si Si O Si O O O O Si O Si O O O O O Si Si O O O Si Si O O O Si O O Si O O O O O O O O Hf O O O Hf O O O O O O O O O O O Hf Hf O O O O Hf O Hf Hf Hf Hf Hf O O O O Hf O Hf O Hf Hf O O O O Hf O O Hf O Hf Hf Hf O O Hf Hf O Hf Hf O O O O Hf O O O O O O O O O O O Po Po O O O In O O O Po Po O Po Po O O O O In O O", "tags": "10000010011110101010001000001111110011000001101000111111111011110110100012221221221222211111122111212121121212221121112221122111221221211122122111111111111111111111111", "positions_angstrom": [[4.512, 6.19, 11.987], [4.351, 6.326, 9.052], [2.448, 8.462, 8.203], [2.838, 4.144, 6.363], [7.627, 9.33, 5.505], [5.653, 1.527, 7.952], [5.166, 0.768, 9.261], [7.677, 0.293, 6.2], [6.146, 0.677, 6.633], [0.316, 5.507, 18.468], [7.174, 8.945, 10.859], [3.787, 6.417, 10.557], [5.582, 7.412, 12.167], [7.079, 5.138, 6.305], [8.673, 2.355, 12.293], [1.261, 4.443, 6.613], [1.698, 3.452, 10.591], [0.442, 7.311, 6.554], [4.48, 9.48, 10.976], [1.574, 8.473, 6.82], [0.241, 3.421, 5.812], [9.214, 2.897, 6.128], [8.499, 7.388, 12.604], [8.537, 1.519, 5.469], [8.112, 7.9, 6.135], [5.745, 7.101, 8.894], [7.882, 7.853, 7.756], [10.353, 6.924, 8.004], [9.605, 3.843, 10.084], [9.131, 6.058, 14.864], [0.277, 7.309, 9.538], [9.425, 1.132, 11.521], [8.343, 7.857, 11.086], [0.664, 5.941, 10.285], [7.291, 6.694, 8.745], [4.309, 4.074, 7.042], [5.882, -0.097, 18.142], [5.803, 8.952, 11.743], [3.362, 9.729, 8.551], [4.557, 2.524, 7.354], [8.149, 4.062, 5.744], [8.451, 0.153, 7.617], [8.473, 1.536, 8.486], [9.116, 10.344, 12.486], [3.893, 0.021, 9.866], [7.405, 5.312, 7.897], [1.502, 8.348, 9.502], [3.285, 7.091, 8.117], [7.002, 2.208, 8.556], [9.685, 7.836, 5.701], [2.121, 3.754, 16.246], [9.708, 6.519, 13.399], [7.922, 6.5, 10.211], [5.174, 4.736, 11.976], [3.248, 2.858, 15.354], [7.075, 9.356, 17.612], [1.924, 2.057, 11.416], [8.904, 1.065, 9.981], [0.519, 1.251, 11.494], [4.376, 4.826, 8.476], [5.305, 0.449, 13.953], [5.963, 0.617, 15.387], [2.472, 2.276, 12.903], [0.606, 4.37, 9.812], [0.984, 4.418, 8.232], [2.873, 1.059, 10.514], [3.771, -0.059, 14.047], [9.368, 2.627, 7.726], [8.82, 4.742, 17.077], [7.318, 6.586, 5.571], [1.026, 5.926, 5.975], [5.529, 4.662, 6.116], [0.685, 9.566, 20.176], [3.845, 5.987, 22.589], [6.332, 0.74, 24.348], [3.845, 9.486, 22.591], [6.647, 2.302, 20.212], [6.374, 5.987, 22.392], [1.127, 5.983, 22.413], [7.108, 4.224, 13.521], [6.331, 4.238, 24.346], [3.532, 0.733, 24.409], [8.541, 2.106, 15.821], [8.772, 7.735, 24.412], [1.086, 4.233, 24.369], [6.332, 7.743, 24.342], [9.101, 2.48, 22.597], [8.129, -0.112, 16.92], [6.4, 9.647, 20.328], [6.578, 5.934, 20.278], [10.386, 7.785, 20.844], [0.103, 4.249, 20.704], [8.288, 6.086, 19.427], [6.374, 9.494, 22.388], [2.383, 5.984, 23.992], [5.443, 5.827, 18.431], [1.034, 6.206, 20.192], [9.849, 1.324, 17.274], [10.219, 0.732, 22.892], [1.758, 8.885, 17.29], [7.624, 9.485, 23.976], [5.619, 7.722, 20.728], [1.128, 9.485, 22.411], [7.715, 3.96, 20.49], [2.775, 0.22, 16.839], [2.383, 2.482, 23.992], [3.81, 8.238, 17.775], [10.216, 4.232, 22.894], [2.231, 0.351, 20.007], [7.624, 5.984, 23.979], [2.383, 9.484, 23.993], [9.101, 9.483, 22.595], [0.294, -0.277, 18.178], [5.341, 2.475, 18.432], [6.376, 2.483, 22.389], [1.116, 2.278, 20.31], [-0.015, 0.196, 15.383], [7.631, 0.659, 20.544], [7.624, 2.481, 23.978], [3.532, 7.734, 24.408], [4.963, 4.236, 22.873], [6.67, 1.773, 16.904], [9.113, 4.248, 19.071], [1.129, 2.478, 22.41], [3.847, 2.485, 22.593], [10.361, 6.006, 16.59], [3.964, 4.311, 19.058], [1.074, 2.463, 16.419], [4.962, 7.738, 22.87], [4.964, 0.736, 22.872], [5.234, 4.231, 20.665], [1.088, 7.735, 24.369], [8.77, 4.231, 24.41], [2.846, 5.576, 19.981], [10.217, 7.734, 22.894], [7.994, 2.336, 18.388], [10.342, 0.789, 20.811], [6.152, 3.461, 15.828], [1.088, 0.736, 24.369], [8.774, 0.731, 24.411], [1.645, 8.063, 19.105], [9.102, 5.984, 22.6], [3.53, 4.236, 24.407], [0.151, 7.912, 16.681], [9.723, 8.224, 10.371], [7.581, 8.719, 18.98], [5.137, 3.709, 13.931], [9.013, 9.734, 14.461], [-0.021, 2.59, 18.709], [10.305, 8.259, 13.973], [9.466, 5.048, 12.565], [3.823, 0.873, 18.754], [3.523, 6.347, 13.272], [5.429, 1.885, 13.139], [2.822, 2.723, 19.368], [2.223, 1.128, 14.878], [4.877, 6.968, 16.812], [2.552, 7.892, 15.465], [2.095, 7.834, 13.548], [8.095, 4.116, 11.507], [3.156, 4.544, 17.204], [0.849, 6.312, 13.165], [6.528, 8.196, 16.576], [6.113, 9.85, 13.053], [8.219, 4.06, 15.24], [5.047, 0.718, 20.618], [1.206, 4.92, 15.618]]}, "run_times": ["melt and quench of 2 cells with the learned potential PET-MAD, 64 runs (167 atoms): 2,156 to 4,934 s each on 4 vCPUs (AMD EPYC, Intel Xeon).", "r²SCAN relaxation, 125 runs (167 atoms): 555 to 2,486 s each on 16 vCPUs (AMD EPYC, Intel Xeon).", "HSE06 single point, 4 runs (167 atoms): 668 to 1,699 s each on 16 vCPUs (AMD EPYC, Intel Xeon)."]}